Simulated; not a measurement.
{"formula": "Fe5O8", "space_group": "C2/m", "property": "magnetic ground state among collinear orders", "method": {"name": "r²SCAN+U (U = 2.5 eV on Fe)", "program": "dft", "known_error": "On oxides and halides with a U in our tests, it told rightly whether a magnet has a net moment or is an antiferromagnet in 158 of 184, missed measured ordered moments by 0.3 μB on average, and gave an order to 10 of 11 that really have none. Its competing phases and elements may have used one too. Put on one zero, their energies agreed within 0.13 meV per atom in nine of ten, but about one magnetic run in fifty ended in another state."}, "notes": ["The moments are spins alone, and a site's is that within a sphere whose radius is about 0.4 of its atom's shortest bond.", "A label such as Fe1 counts that element's sites, in the structure's order.", "In our tests on oxides, the gap in r²SCAN with a U missed measured ones by 0.5 eV on average, and was about as often too wide as too narrow."], "caution": "Some of these results are doubtful; see the notes after them.", "structure": {"cell": {"a": 9.654, "b": 5.815, "c": 5.033, "beta": 96.66}, "sites": [["Fe", "2a", 0, 0, 0], ["Fe", "4h", 0, 0.2582, 0.5], ["Fe", "4i", 0.2924, 0, 0.9339], ["O", "4i", 0.0996, 0, 0.3271], ["O", "4i", 0.3918, 0, 0.6438], ["O", "8j", 0.1285, 0.2293, 0.8576]], "relaxed_in": "r²SCAN+U (U = 2.5 eV on Fe)", "starting_structure": "a guess, made by putting other elements into another crystal's structure, and relaxing or resizing it with learned potentials"}, "values": {"magnetic_order": "ferrimagnetic", "kind_of_order_is_decided_in_this_method": true, "net_moment_μB_per_formula_unit": 4.0, "magnetisation_T": 0.33, "site_moments_μB": {"Fe1": 3.28, "Fe2": 3.9, "Fe3": -3.76, "O1": 0.17, "O2": 0.04, "O3": -0.04}, "list_of_orders": [{"order": "the ground state's order (spins opposed in none of the Fe2–Fe2 pairs at 2.85 Å, all of the Fe1–Fe3 pairs at 2.91 Å, none of the Fe1–Fe2 pairs at 2.95 Å, none of the Fe3–Fe3 pairs at 3.15 Å and all of the Fe2–Fe3 pairs at 3.47 Å)", "energy_meV_per_magnetic_atom": -183}, {"order": "spins opposed in none of the Fe2–Fe2 pairs at 2.85 Å, none of the Fe1–Fe3 pairs at 2.91 Å, all of the Fe1–Fe2 pairs at 2.95 Å, none of the Fe3–Fe3 pairs at 3.15 Å and all of the Fe2–Fe3 pairs at 3.47 Å", "energy_meV_per_magnetic_atom": -178}, {"order": "spins opposed in none of the Fe2–Fe2 pairs at 2.85 Å, none of the Fe1–Fe3 pairs at 2.91 Å, none of the Fe1–Fe2 pairs at 2.95 Å, all of the Fe3–Fe3 pairs at 3.15 Å and all of the Fe2–Fe3 pairs at 3.47 Å", "energy_meV_per_magnetic_atom": -161}, {"order": "spins opposed in all of the Fe2–Fe2 pairs at 2.85 Å, none of the Fe1–Fe3 pairs at 2.91 Å, all of the Fe1–Fe2 pairs at 2.95 Å, half of the Fe3–Fe3 pairs at 3.15 Å and half of the Fe2–Fe3 pairs at 3.47 Å", "energy_meV_per_magnetic_atom": -135}, {"order": "parallel spins", "energy_meV_per_magnetic_atom": 0}]}, "ground_state": {"method": "r²SCAN+U", "program": "dft", "energy_above_hull_meV_per_atom": 83}, "notes_on_the_results": {"notes": ["By their coarse meshes of k-points, the list's energies can be several meV off.", "The crystal's relaxation moved far from the starting structure.", "Another structure of this formula, one from the Materials Project in space group P4_332, lies 8 meV per atom below the crystal.", "Spins are parallel out to 2.81 Å, and opposed in all of the Fe1–Fe3 pairs at 2.88 Å and in none of the Fe1–Fe2 pairs at 2.93 Å.", "This is the lowest state found from 32 collinear starts. The list's distances and energies, per Fe, are from rougher runs with fewer k-points, on the structure relaxed from parallel spins. With the two compared states relaxed and with the full k-points, this state lies 193 meV per Fe below parallel spins. The list leaves out further states, from −156 up.", "The electrons with a U may settle in several states, and this is the lowest that a search found in this cell."]}}